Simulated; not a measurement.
{"formula": "FeV2O6", "space_group": "C2/m", "property": "band gap and magnetic moments under pressure", "method": {"name": "r²SCAN+U (U = 2.5 eV on Fe and 1 eV on V), from cells of slightly less and more volume with the shape and atoms relaxed, at 0 K", "program": "dft", "known_error": "In our tests of r²SCAN on nine mostly stiff crystals without moments, the gap's dE/d ln V was on average 1.0 eV from the measured one and its dE/dP 7 meV per GPa, though a soft crystal's error per GPa can be many times that, and those tests say nothing of a magnet's slopes."}, "notes": ["The remaining notes are on the crystal's structure and ground state.", "In our tests on oxides, the gap in r²SCAN with a U missed measured ones by 0.5 eV on average, and was about as often too wide as too narrow.", "r²SCAN+U can choose the wrong magnetic order, or give one to a crystal that really has none."], "caution": "Some of these results are doubtful; see the notes after them.", "structure": {"cell": {"a": 9.302, "b": 3.493, "c": 6.699, "beta": 110.43}, "sites": [["Fe", "2a", 0, 0, 0], ["V", "4i", 0.1973, 0, 0.6592], ["O", "4i", 0.0398, 0, 0.7256], ["O", "4i", 0.3049, 0, 0.4327], ["O", "4i", 0.3466, 0, 0.886]], "relaxed_in": "r²SCAN+U (U = 2.5 eV on Fe and 1 eV on V)", "starting_structure": "a calculated one from the Alexandria database"}, "values": {"gap_slope_with_pressure_meV_per_GPa": -39.5, "gap_slope_with_log_volume_eV": 0.93, "least_direct_gap_slope_with_log_volume_eV": 0.65, "log_moment_slope_with_log_volume": 0.01, "hydrostatic_bulk_modulus_GPa": 23.5}, "ground_state": {"method": "r²SCAN+U", "program": "dft", "energy_above_hull_meV_per_atom": 13, "band_gap_eV": 1.41, "magnetic_order": "antiferromagnetic", "kind_of_order_is_decided_in_this_method": false}, "notes_on_the_results": {"notes": ["With 0.5% less and more volume (steps of 0.005 in ln V), and the shape and atoms relaxed, in the same magnetic order, the pressure changes by +0.123 and −0.113 GPa, which is a bulk modulus of 23.5 GPa. Each 1% of volume changes a by 0.19%, b by 0.00% and c by 0.41%, and the angles too.", "The r²SCAN+U gap changes by −5.0 meV when squeezed and by +4.3 meV when stretched, so dE/d ln V is 0.93 eV and dE/dP is −39.5 meV per GPa.", "The least direct gap changes by −3.6 meV when squeezed and by +2.9 meV when stretched, so its dE/d ln V is 0.65 eV and its dE/dP is −27.6 meV per GPa.", "The integral of the spin density's size, which is 0.45 μB per atom, changes by 0.00% when squeezed and by 0.00% when stretched, so d ln m/d ln V is 0.01.", "The usual steps of 2%, with a looser tolerance on the forces, were set aside, since their pressures changed unevenly. That may be the crystal's own response, in which case these results hold only for small changes of volume, or it may be numerical, as where a run ends in a higher electronic state.", "A slope of under 1 eV in the volume is within the method's error, so even its sign is unsure.", "The three cells that give the values were all relaxed in the DFT code. The run times, inputs and messages also cover those of the larger steps.", "The remaining notes are on the crystal's structure and ground state.", "The magnetic order is undecided, since the lowest states are too close to rank with confidence."]}, "run_times": {"this_property": ["r²SCAN+U relaxation in a fixed cell, 9 runs (18 atoms, 225 k-points, spin-polarised): from 22 s (2 steps) to 58 s (6 steps) on 16 vCPUs (AMD EPYC), summing to 5.3 min.", "r²SCAN+U single point with band energies, 3 runs (18 atoms, 225 k-points, spin-polarised): from 14 s (bands at 45 k-points) to 25 s (bands at 57 k-points) on 16 vCPUs (AMD EPYC), summing to 54 s.", "r²SCAN+U relaxation in a fixed cell, 3 runs (18 atoms, 225 k-points, spin-polarised): from 24 s (2 steps) to 78 s (4 steps) on 16 vCPUs (Intel Xeon), summing to 2.6 min.", "r²SCAN+U single point with band energies, 3 runs (18 atoms, 225 k-points, bands at 45 k-points, spin-polarised): 45 to 71 s each on 16 vCPUs (Intel Xeon), summing to 3.1 min.", "Together these used 3.2 vCPU-hours."]}}